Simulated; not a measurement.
{"formula": "Sr3Pt3Al", "space_group": "Cmcm", "property": "relaxed structure and formation energy", "method": {"name": "r²SCAN", "program": "our DFT code", "known_error": "On alloys and other crystals with few anions or none in our tests, it missed measured formation enthalpies by 0.05 eV per atom and volumes by 1.5% on average. Its competing phases and elements may have used any of our builds. Put on one zero, their energies agreed within 0.13 meV per atom in nine of ten, but about one magnetic run in fifty ended in another state."}, "notes": ["A learned potential took the relaxation's first steps, and DFT finished it. No distortion of lower symmetry was looked for, except any that an order of spins or orbitals brings, so the crystal may be unstable against one.", "The values with spin–orbit coupling rest on a further run, with no atom moved. All the others leave it out. In our tests on six compounds, our DFT code and VASP differed by 0.01 eV per atom on average in the coupling's effect on the formation energy.", "The hull is built from a list of measured and predicted phases of these elements, in the same method. Most of those were relaxed by a learned potential and then loosely by DFT, which in a few left the potential's cell as it was.", "In our tests the cohesive energies of 22 transition metals missed by 0.4 eV per atom on average, and a compound carries its elements' errors in proportion.", "The states at the Fermi level are averaged over about 0.1 eV.", "A label such as Sr1 counts that element's sites, in the structure's order.", "The formation energy is relative to fcc Sr (ferromagnetic in r²SCAN, unlike the real metal; the moments lower that metal by about 8 meV per Sr atom), fcc Pt and fcc Al.", "Our list of phases has no other structure of this formula, so none was compared."], "structure": {"cell": {"a": 4.238, "b": 11.303, "c": 14.492}, "sites": [["Sr", "4c", 0, 0.0028, 0.25], ["Sr", "8f", 0, 0.2791, 0.607], ["Pt", "4c", 0, 0.3125, 0.25], ["Pt", "8f", 0, 0.4313, 0.0823], ["Al", "4a", 0, 0, 0]], "relaxed_in": "r²SCAN", "before_relaxation": {"source": "a calculated one from the Alexandria database", "space_group": "Cmcm", "cell": {"a": 4.231, "b": 11.403, "c": 14.644}, "sites": [["Sr", "4c", 0, 0.0021, 0.25], ["Sr", "8f", 0, 0.2802, 0.6069], ["Pt", "4c", 0, 0.3106, 0.25], ["Pt", "8f", 0, 0.4304, 0.0825], ["Al", "4a", 0, 0, 0]]}}, "values": {"formation_energy_eV_per_atom": -0.922, "energy_above_hull_meV_per_atom": 29, "cohesive_energy_eV_per_atom": 4.64, "band_gap_eV": 0.0, "states_at_fermi_level_per_eV_per_atom": 0.43, "unenhanced_sommerfeld_coefficient_mJ_per_K2_per_mol_of_atoms": 1.02, "density_g_per_cm3": 8.37, "volume_Å3_per_atom": 24.79, "magnetic_order": "none", "formation_energy_with_spin_orbit_eV_per_atom": -0.888, "band_gap_with_spin_orbit_eV": 0.0, "states_at_fermi_level_with_spin_orbit_per_eV_per_atom": 0.44, "dimensions_of_bonding": 3, "is_polar": false, "nearest_neighbours_Å": {"Pt–Al": 2.55, "Pt–Pt": 2.78, "Sr–Pt": 3.02}, "neighbours": {"Sr1": "7 Pt (2 at 3.02, 4 at 3.32 and 1 at 3.50 Å), 2 Al at 3.62 Å and 6 Sr (2 at 3.80 and 4 at 3.86 Å)", "Sr2": "6 Pt at 3.14 to 3.29 Å, 3 Al (1 at 3.52 and 2 at 3.62 Å) and 5 Sr (1 at 3.80, 2 at 3.81 and 2 at 3.86 Å)", "Pt1": "2 Pt at 2.78 Å and 7 Sr (2 at 3.02, 4 at 3.14 and 1 at 3.50 Å)", "Pt2": "2 Al at 2.55 Å, 2 Pt at 2.78 and 2.85 Å and 6 Sr at 3.21 to 3.32 Å", "Al": "4 Pt at 2.55 Å and 8 Sr (2 at 3.52 and 6 at 3.62 Å) [icosahedron]"}, "lowest_mixture_of_other_formulas": [{"formula": "Sr2Pt2Al", "space_group": "C2/c", "share_of_atoms": 0.714, "formation_energy_eV_per_atom": -0.971, "structure_is_by_analogy": true}, {"formula": "SrPt", "space_group": "P6_3/mmc", "share_of_atoms": 0.286, "formation_energy_eV_per_atom": -0.902, "structure_is_by_analogy": true}], "energy_above_that_mixture_meV_per_atom": 29}, "notes_on_the_results": {"notes": ["No lower state came from starting with parallel or opposed spins."]}, "run_times": {"relaxation_and_ground_state": ["The learned potential PET-MAD, first guess at the structure, which DFT may not use (14 atoms): 13 s on 4 vCPUs (AMD EPYC).", "Our DFT code, r²SCAN single point, 2 runs (14 atoms): 17 s (96 k-points, light settings) and 21 s (24 k-points, spin-polarised) on 4 vCPUs (AMD EPYC).", "Our DFT code, r²SCAN single point, 9 runs: from 10 s (14 atoms, 96 k-points, spin-polarised, light settings) to 15 s (28 atoms, 48 k-points, spin-polarised, light settings) on 16 vCPUs (AMD EPYC), summing to 1.9 min.", "Our DFT code, r²SCAN relaxation, 2 runs (14 atoms): 17 s (180 k-points, 6 steps) and 20 s (288 k-points, 5 steps) on 16 vCPUs (AMD EPYC).", "Our DFT code, r²SCAN single point with band energies (14 atoms, 180 k-points, bands at 150 k-points): 22 s on 16 vCPUs (AMD EPYC).", "Our DFT code, r²SCAN single point with density of states (14 atoms, 54 k-points, 432-point k-mesh for the density of states): 14 s on 16 vCPUs (AMD EPYC).", "Our DFT code, r²SCAN+SOC single point with density of states (14 atoms, 54 k-points, 432-point k-mesh for the density of states): 45 s on 16 vCPUs (AMD EPYC).", "Together these used 65 vCPU-minutes."]}}